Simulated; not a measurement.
{"formula": "PbAc3Ga5O14", "space_group": "P321", "property": "spin–orbit splittings at the band edges", "method": {"name": "r²SCAN with spin–orbit coupling", "program": "dft", "known_error": "In our tests on 11 semiconductors with no atom heavier than tellurium, r²SCAN's split-off energies were typically 5% under the measured ones (in Carrier and Wei, arXiv:cond-mat/0403409), while its gaps are usually too narrow, and its spin splittings have had only one test against measurement (Sakano et al., arXiv:1205.3005)."}, "notes": ["The bands, and so the gap, were made self-consistent with spin–orbit coupling, with no atom moved.", "Coordinates of k are in the reciprocal axes of the conventional cell.", "The remaining notes are on the crystal's structure and ground state.", "The gap in r²SCAN is typically 20 to 30% too narrow, by our tests."], "structure": {"cell": {"a": 8.468, "c": 5.27}, "sites": [["Pb", "1a", 0, 0, 0], ["Ga", "2d", "1/3", "2/3", 0.4742], ["Ga", "3f", 0.7513, 0, 0.5], ["Ac", "3e", 0.4309, 0, 0], ["O", "2d", "1/3", "2/3", 0.8173], ["O", "6g", 0.0922, 0.2341, 0.7528], ["O", "6g", 0.1531, 0.6938, 0.3146]], "relaxed_in": "r²SCAN", "starting_structure": "a guess, made by putting other elements into another crystal's structure, and relaxing or resizing it with learned potentials"}, "values": {"r²SCAN_gap_without_the_coupling_eV": 3.04, "r²SCAN_gap_with_the_coupling_eV": 3.02, "valence_top_at": "near k = (0, 0, 0.31)", "conduction_bottom_at": "Γ", "valence_spin_splitting_meV": 35, "conduction_spin_splitting_meV": 0, "conduction_spin_splitting_coefficient_α_eV_Å": "under 0.05"}, "ground_state": {"method": "r²SCAN", "program": "dft", "energy_above_hull_meV_per_atom": 0, "magnetic_order": "none"}, "notes_on_the_results": {"notes": ["Without the coupling, neither edge is a threefold level that lies clear of the other bands, so no split-off energy is given.", "Spins at the valence edge: the band's two branches lie 35 meV apart, with their spins along [0 0 1]. The edge is a valley away from the k-points at which time reversal makes them meet, so it has no linear coefficient. Of such points the band comes nearest to the edge at A, 19 meV lower, near which its branches part by 2αk, with α of 0.17 eV Å along [0 0 1] and next to nothing across it.", "Spins at the conduction edge: the band's two branches lie within 1 meV of each other. Near Γ they have no splitting that is linear in k, or one with a coefficient under 0.05 eV Å."]}, "run_times": {"this_property": ["r²SCAN+SOC single point with band energies (23 atoms, 36 k-points, with a search for the band edges over many further k-points): 10 min on 16 vCPUs (Intel Xeon)."]}}